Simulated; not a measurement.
{"formula": "Zn3Ga", "space_group": "Pm-3m", "property": "electric field gradients and quadrupole couplings", "method": {"name": "r²SCAN", "program": "dft", "known_error": "In our tests on 74 crystals, 83 quadrupole couplings of various elements lay typically 10% from the measured ones, and within 25% four times in five, though small ones can be far off."}, "notes": ["Vzz at other sites: Ga 0 by symmetry."], "caution": "Some of these results are doubtful; see the notes after them.", "values": {"sites": null}, "structure": {"cell": {"a": 3.921}, "sites": [["Zn", "3c", 0, 0.5, 0.5], ["Ga", "1a", 0, 0, 0]], "relaxed_in": "r²SCAN", "starting_structure": "a calculated one, made by putting other elements into a structure from the Materials Project or the Crystallography Open Database and relaxing it with the learned potential PET-OMat"}, "ground_state": {"method": "r²SCAN", "program": "dft", "energy_above_hull_meV_per_atom": 66, "magnetic_order": "none"}, "notes_on_the_results": {"notes": ["The gradients are for atoms at rest. Vzz is the tensor's principal value of largest size, in 10²¹ V/m², and η its asymmetry. C_Q is the size of eQVzz/h, for ⁶⁷Zn, which has spin 5/2 and Q = +122 mb (Stone, IAEA, INDC(NDS)-0833, 2021). None is given as a value, since a gradient at Zn didn't settle.", "The gradient at Zn didn't settle, since its Vzz of about +0.14 changes by 0.05 on a coarser mesh of k-points.", "At another element's site that isn't called unsure, a coarser mesh of k-points may change the gradient by up to a quarter, or by 0.04 × 10²¹ V/m² where it is small."]}, "run_times": {"this_property": ["r²SCAN single point with electric field gradients, 2 runs (4 atoms): 7 s (6,912 k-points) and 29 s (16,000 k-points) on 4 vCPUs."]}}